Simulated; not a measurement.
{"formula": "Y3Cu3Ga8", "space_group": "C2/m", "property": "plasma frequency and Fermi velocity", "method": {"name": "r²SCAN", "program": "The DFT code and BoltzTraP2 26.3.1", "known_error": "In our tests on 28 metals, its plasma frequencies missed the measured ones by 13% in the median and were mostly too high, most of all in the magnets Fe and FeSn, at 1.7 and 2.6 times the measured."}, "notes": ["BoltzTraP2 interpolated the bands from 1840 irreducible k-points. The sums over the Fermi surface are at 300 K, without spin–orbit coupling. The plasma frequency is Drude's, unscreened. All electrons are taken to have one mean free path λ, which isn't calculated. Correlations that make electrons heavier are left out."], "caution": "The crystal's structure or ground state is in some doubt; see the notes after the results.", "structure": {"cell": {"a": 15.521, "b": 4.173, "c": 9.519, "beta": 127.3}, "sites": [["Y", "2a", 0, 0, 0], ["Y", "4i", 0.3065, 0, 0.3143], ["Cu", "2c", 0, 0, 0.5], ["Cu", "4i", 0.345, 0, 0.7055], ["Ga", "4i", 0.1444, 0, 0.8626], ["Ga", "4i", 0.1487, 0, 0.4234], ["Ga", "4i", 0.3448, 0, 0.9594], ["Ga", "4i", 0.5004, 0, 0.3029]], "relaxed_in": "r²SCAN", "starting_structure": "a calculated one from the Alexandria database"}, "values": {"plasma_frequency_eV": 3.64, "rms_fermi_velocity_1e5_m_per_s": 5.04, "resistivity_times_mean_free_path_1e-16_ohm_m2": 20.6, "lowest_plasma_frequency_eV": 3.05, "highest_plasma_frequency_eV": 4.21, "resistivity_times_mean_free_path_along_best_axis_1e-16_ohm_m2": 16.1, "resistivity_times_mean_free_path_along_worst_axis_1e-16_ohm_m2": 29.4}, "ground_state": {"method": "r²SCAN", "program": "dft", "energy_above_hull_meV_per_atom": 58, "magnetic_order": "none"}, "notes_on_the_results": {"notes": ["The plasma frequency is 4.21 eV along b, 3.56 at 2° from c and 3.05 at 2° from the normal to the bc plane, with a root mean square of 3.64. On their own k-mesh, these sums have 0.35 states per eV and atom at the Fermi level.", "The resistivity times λ is 16.1 × 10⁻¹⁶ Ω m² along b, 20.3 along c and 29.4 normal to the bc plane, with a harmonic mean of 20.6.", "The remaining notes are on the crystal's structure and ground state.", "Another structure of this formula, one built by analogy with a form of Lu₃Cu₃Ga₈, in space group Immm, lies 23 meV per atom below the crystal."]}, "run_times": {"this_property": ["r²SCAN single point with band energies, 8 runs (14 atoms, 192 k-points): from 9 s (bands at 85 k-points) to 59 s (bands at 614 k-points) on 16 vCPUs, summing to 4.6 min.", "BoltzTraP2, band interpolation and Boltzmann transport, 4 runs (14 atoms, 7 bands): from 3 s (85 irreducible k-points) to 15 s (1,840 irreducible k-points) on 4 vCPUs (AMD EPYC), summing to 25 s.", "Together these used 75 vCPU-minutes."]}}